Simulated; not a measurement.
{"what": "Modifying a surface, as before an etch: added HBr, on bare tetragonal SrTiO₃(001), SrO-ended", "coverage": "1 HBr molecule in the cell, which is 0.8 per nm², or 1/4 for each (1×1) cell of the unreconstructed face (a tetragonal cell, with twice the cubic one's area)", "series": "The coverage changes, through 1, 3, 6, 9 and 12 in the cell.", "method": "Plane-wave PAW DFT in our DFT code, with a smooth cutoff centred on 570 eV, a Γ-centred 2×2 mesh, a dipole correction, and Gaussian smearing of 0.02 eV, extrapolated to zero. Slabs and gases were relaxed in r²SCAN+rVV10. RPBE, rev-vdW-DF2 and HSE06 are single points on the r²SCAN+rVV10 structures and lattice, and of those only rev-vdW-DF2 has dispersion. The cell keeps the untreated lattice, so a modified layer can be strained. Energies have no zero-point, thermal or spin–orbit terms, and none is a barrier. Each slab's energy had a search for lower electronic states, spin-polarised ones included (a lighter one in HSE06). Each gas is the lowest of a few shapes, in each functional's own lowest spin, which needn't be the measured ground state.", "starting_surface": "Sr₂₄Ti₁₆O₅₆, over 121.1 Å². The slab was cut from the bulk crystal, with 5 planes, of which the lowest 2 are held. Its back is bare and relaxed. This slab is the plain cut of the crystal's low-temperature form, and leaves out any reconstruction of the real face.", "search": "Basin hopping with short anneals, on the learned potentials PET-MAD-XS and PET-MAD-S (1.6), which have no spin, tried 4,882 structures, with the added atoms on the surface, in its bonds and beneath it. The lowest structures with other added elements were also tried here, first on a learned potential. The surface's own atoms could move, but none was added or lost. A structure didn't count if a molecule had come off (but for a hydride that hydrogen bonds hold), if two like added atoms had bonded, if one lay among the held atoms, or if it stood over 6 Å above the starting top. DFT calculated 4 of them and relaxed 2, with PET-MAD-S choosing the optimiser's steps. The lowest in this cell needn't be the real surface's form, nor one that it can reach.", "known_errors": "This surface's values haven't been checked against measurements. On elemental metals, r²SCAN+rVV10 overbound 14 measured adatoms by a mean 12% of their bonds (0.41 eV), and RPBE erred by 5%. Against nine measured enthalpies of reactions among main-group gases, the bare electronic energies were off by a mean 2% (0.16 eV) in r²SCAN+rVV10, 8% in RPBE, 5% in rev-vdW-DF2 and 2% in HSE06. Against four of tungsten's fluorides, which also lack spin–orbit coupling, r²SCAN+rVV10 overbound by a mean 7% (0.9 eV). Removal energies haven't been checked against measurements, and aren't etch rates. They can jump by several eV between coverages, with how well the hole heals. Of about 1,600 whose remaining atoms another calculation also reached, a fifth were over 10% lower with the rest in its lowest known form. RPBE's removal energies can be far below the others'. In one test each on Si, TiN and HfO₂, relaxing the slabs in RPBE at its own volume raised them by 1, 5 and 19% (up to 0.65 eV), which closed under a fifth of that difference. A second search, twice as hard and from another seed, ended over 0.05 eV a cell above or below the first in 3 of 78 plain overlayers, and in 33 of 76 rebuilt layers. Those 33 differed by a median 3% of the mean reaction energy (0.04 eV), and four by over 10%. On the same structures and one k-point, VASP differed from our DFT code by a mean 0.7% in both 173 reaction energies (0.01 eV) and 100 removal energies (0.03 eV).", "lowest_structure_in_r²SCAN+rVV10": "The added atoms lie on the surface, and break none of its back bonds. Still whole: 0 of the 1 HBr.", "reaction_energies_eV (negative is downhill)": [{"reaction": "HBr(g) → HBr(surface, split or whole)", "mean_from_the_starting_surface": {"r²SCAN+rVV10": -2.87, "RPBE": -2.42, "rev-vdW-DF2": -2.62, "HSE06": -2.74}, "methods_on_its_sign": "they agree"}], "the_modified_layer": {"about": "All in r²SCAN+rVV10, as means over each group. For the surface's own atoms, two numbers are the values before and after the modification. Bonds are judged by distance. A back bond joins two of the starting surface's atoms, other than H and terminal groups, and counts as broken once it's 25% longer or another atom has gone into it. ICOHP (more negative for a stronger covalent bond, and not a bond energy) and the bond order ICOBI come from our DFT code's own, still provisional projection, and compare only between bonds of the same elements. Bader's charges are left out where their basins are in doubt. Löwdin's depend on the projection, and show only trends. An H on an anion can lie near enough to Sr to count as bonded to it, here and in the removals, which is only a contact.", "added_atoms": [{"atoms": "1 Br, bonded to 2 Sr", "height_over_those_Å": 2.47, "Bader_charge_e": -0.82, "Löwdin_charge_e": -0.7, "Br–Sr": {"length_Å": 3.191, "ICOHP_eV": -0.87, "ICOBI": 0.15}}, {"atoms": "1 H, bonded to 1 O", "height_over_those_Å": 0.78, "Bader_charge_e": 0.55, "Löwdin_charge_e": 0.32, "H–O": {"length_Å": 0.976, "ICOHP_eV": -9.37, "ICOBI": 0.74}}], "lowest_and_highest_added_atom_over_the_starting_top_Å": [0.97, 2.41], "mean_distance_to_the_nearest_like_added_atom_Å": {"H": 11.0, "Br": 11.0}, "the_surface's_atoms": [{"atoms": "1 O, bonded to 1 H of the added atoms", "rise_Å": 0.2, "Bader_charge_e": [-1.39, -1.39], "change_of_Löwdin_charge_e": 0.08, "back_bonds_an_atom": {"before": 3.0, "kept": 3.0}, "kept_back_bonds": {"to": "Sr, Ti", "length_Å": [2.475, 2.451], "ICOHP_eV": [-2.29, -1.36], "ICOBI": [0.371, 0.178]}}, {"atoms": "2 Sr, bonded to 1 Br of the added atoms", "rise_Å": 0.14, "Bader_charge_e": [1.61, 1.62], "change_of_Löwdin_charge_e": -0.01, "back_bonds_an_atom": {"before": 6.0, "kept": 6.0}, "kept_back_bonds": {"to": "O", "length_Å": [2.667, 2.678], "ICOHP_eV": [-0.62, -0.63], "ICOBI": [0.087, 0.087]}}], "broken_back_bonds_in_the_cell": 0}, "levels_eV": {"about": "The edges are the highest filled and lowest empty levels on the mesh, from the vacuum over the top face. The whole slab's are often states of its untreated back, so the upper half's take only levels with a third or more of their weight above about the starting slab's middle, and can jump by 1 eV or more as a level crosses that share. They are a thin slab's, which may be surface states, and aren't the bulk's ionisation energy or electron affinity.", "edges": {"r²SCAN+rVV10": {"before": {"whole_slab": [-4.13, -1.73], "upper_half": [-4.13, -1.73]}, "after": {"whole_slab": [-5.36, -2.96], "upper_half": [-5.37, -2.86]}}, "HSE06": {"before": {"whole_slab": [-4.77, -1.25], "upper_half": [-4.77, -1.25]}, "after": {"whole_slab": [-6.03, -2.51], "upper_half": [-6.03, -2.4]}}}, "rise_of_the_vacuum_level_over_the_held_atoms'_potential": {"r²SCAN+rVV10": 1.26, "RPBE": 1.23, "rev-vdW-DF2": 1.19, "HSE06": 1.29}}, "other_structures": {"others_that_r²SCAN+rVV10_relaxed_to_within_0.01_to_0.2_eV_a_cell": 0, "some_with_other_sites_or_bonds (which needn't be the next lowest)": [{"r²SCAN+rVV10_energy_above_this_one_eV_a_cell": 0.45, "added_atoms": "1 Br bonded to 2 Sr; 1 H bonded to 1 O. Broken bonds of the surface's own: 1."}]}, "structure": {"about": "Relaxed in r²SCAN+rVV10, in Cartesian Å, and without its 40 deepest atoms.", "cell": [[11.005, 0.0, 0.0], [0.0, 11.005, 0.0], [0.0, 0.0, 27.0]], "added": ["Br 6.94 4.06 12.25", "H 8.13 2.87 10.81"], "others": ["O 8.55 2.46 10.03", "O 5.45 10.99 9.83", "O 2.76 2.74 9.83", "O 0.02 5.56 9.83", "O 8.28 8.24 9.83", "O 0.02 10.98 9.81", "O 2.76 8.25 9.80", "Sr 5.40 2.74 9.78", "O 5.31 5.69 9.78", "Sr 8.25 5.58 9.77", "Sr 8.28 10.94 9.68", "Sr 0.05 2.71 9.67", "Sr 2.74 5.53 9.67", "Sr 5.45 8.25 9.66", "Sr 0.02 8.25 9.64", "Sr 2.74 10.97 9.64", "O 6.83 4.03 8.14", "O 9.53 4.19 7.97", "Ti 5.50 5.50 7.96", "O 6.96 1.32 7.95", "Ti 10.99 5.50 7.94", "Ti 5.50 0.01 7.94", "Ti 8.25 8.24 7.93", "Ti 2.75 2.75 7.93", "Ti 0.00 10.99 7.91", "O 6.81 9.56 7.89", "O 6.96 6.80 7.89", "O 1.30 4.06 7.89", "Ti 2.76 8.24 7.88", "O 4.06 4.19 7.88", "O 4.19 1.44 7.87", "O 1.44 1.31 7.87", "O 9.56 9.70 7.86", "O 9.69 1.46 7.86", "O 9.70 6.95 7.86", "O 1.44 6.81 7.85", "O 1.31 9.56 7.85", "O 4.06 9.70 7.85", "Ti 8.25 2.75 7.82", "O 4.19 6.96 7.76", "O 8.20 2.80 5.97", "Sr 5.45 2.75 5.93", "Sr 8.25 10.95 5.93", "Sr 8.26 5.56 5.93", "Sr 2.75 5.50 5.93", "Sr 0.05 2.75 5.92", "O 5.56 5.45 5.92", "Sr 5.50 8.26 5.92", "Sr 0.00 8.25 5.92", "Sr 2.75 11.00 5.92", "O 5.53 0.02 5.92", "O 10.98 5.47 5.92", "O 2.74 2.75 5.91", "O 8.24 8.26 5.91", "O 11.00 0.01 5.90", "O 2.72 8.27 5.89"]}, "beyond_DFT": {"method": "The RPA is exact exchange and the random-phase approximation's correlation on PBEsol's orbitals, in our DFT code, as single points without spin on the r²SCAN+rVV10 structures, and rSE adds renormalised single excitations. The slabs have one shifted k-point, or 2×2 where that needed a large correction, and 10 Å or more of vacuum, and the response a cutoff of 200 eV, with our DFT code's own corrections for the mesh and that cutoff. A 2×2 mesh moved three such energies by at most 2%, and six with large corrections by 1 to 22% (about 0.02 eV at most). 400 eV moved three on Si(100) by about 1%. These values haven't been checked against measurements.", "k_mesh": "1×1", "reaction": "HBr(g) → HBr(surface, split or whole)", "mean_from_the_starting_surface_eV": {"RPA": -2.72, "RPA+rSE": -2.56}, "doubts": ["rSE may overbind on a metal with an empty d shell: against 13 measured adsorptions on TiO₂ it did so by a mean 29% (0.23 eV), where the plain RPA erred by 8%."]}, "run_times": ["r²SCAN+rVV10 relaxation of the starting surface in our DFT code, with other functionals' single points (96 atoms): 449 s on 16 vCPUs (AMD EPYC).", "r²SCAN+rVV10 relaxations of a gas in our DFT code, with other functionals' single points (2 atoms): 320 s on 8 vCPUs (AMD EPYC).", "relaxations with the treatment undone, on the learned potential PET-MAD-S (1.6): 56 s on 16 vCPUs (AMD EPYC 9755).", "HSE06 single points in our DFT code, from r²SCAN+rVV10's states (96 atoms): 1,074 s on 32 vCPUs (Intel Xeon).", "basin hopping on the learned potentials PET-MAD-XS and PET-MAD-S (1.6), 2 runs (98 atoms): 898 to 969 s each on 16 vCPUs (AMD EPYC, Intel Xeon).", "r²SCAN+rVV10 relaxations of a coverage's candidates in our DFT code, with other functionals' single points (98 atoms): 1,057 s on 16 vCPUs (AMD EPYC).", "relaxations with a learned potential, and not DFT (98 atoms): 1 s on one shared H100.", "a look for atoms to remove, on the learned potential PET-MAD-S (1.6): 1 s on 16 vCPUs (AMD EPYC).", "HSE06 single points in our DFT code, from r²SCAN+rVV10's states (98 atoms): 50 s on one H100.", "the RPA on PBEsol's orbitals, in our DFT code, 2 runs (96 to 98 atoms): 54 to 60 s each on one H100.", "the RPA on PBEsol's orbitals, in our DFT code (2 atoms): 13 s on one H200."]}